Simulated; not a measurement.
{"material": "Fm-3m NiSi₂(111) on I4/mmm MoSi₂(001)", "family": "joints between two conductors", "design": {"substrate": "MoSi2", "film": "NiSi2", "fit": 1}, "method": "One abrupt interface between two stoichiometric slabs in vacuum, at 0 K, with the film strained to the substrate. Indices are on the axes of each space group's standard setting. Each crystal was relaxed beforehand in r²SCAN+rVV10 in VASP. The learned potential PET-MAD ranked its faces and endings, and with D3 chose the arrangement, and but for magnetic metals and some other magnets set the film's thinning and inner displacements and each slab's far face, which DFT holds as they are. r²SCAN+rVV10 in our DFT code (PAW, 480 eV, dipole correction) relaxed up to 6 Å on each side of the interface, and the same atoms of each slab alone, for up to three pairs of endings. The values are those of the pair with the highest work of separation less the cost of its two cuts, which is the potential's less what the bare slabs gain in DFT.", "check_against_measurements": {"summary": "The works were compared with published values for 30 pairs. The 6 pairs of solid elements, whose values rest on estimated surface energies, were 0.27 J/m² off (root mean square), but the 24 of a metal on a carbide, nitride or boride, mostly measured as liquid drops and then raised by 28% (the median by which the solid metals' calculated surface energies exceed their liquids' measured surface tensions), were 1.3 J/m² too high on average, and their differences hardly beat predicting none (1.15 against 1.26 J/m²). The work functions of 41 faces, nearly all of elements, were 0.31 eV off, and 0.11 eV too low on average. Works between other compounds, and the distance, are unchecked. About a fifth of the library was added after this comparison: most of its magnets, ordered alloys and semimetals, every crystal of over 24 atoms, and those with Pr, Nd or a noble gas.", "properties": {"work of separation": {"bar": "missed, with an error in a change of 1.18 J/m², against a bar of 0.45 and 1.44 for predicting no change", "least_change_taken_as_resolved": "1.45 J/m²"}, "contact potential": {"bar": "missed, with an error in a change of 0.41 eV, against a bar of 0.30 and 0.82 for predicting no change", "least_change_taken_as_resolved": "0.45 eV"}}}, "warnings": ["Nothing tests how far the two crystals would react in time, or whether this interface could be grown. Other faces, endings or oxygen contents can give very different values."], "substrate": {"formula": "MoSi2", "space_group": "I4/mmm", "lattice_lengths_A": [3.198, 3.198, 7.817], "face": "(001)", "cells_in_the_ending": 1, "outer_planes_before_relaxing": "Si, Mo at 1.3 Å, Si at 2.6 Å", "on_the_relaxed_bare_face": "each element's outermost atom lies at a depth of 0.0 Å for Si and 1.2 Å for Mo", "bare_work_function_eV": 4.6}, "film": {"formula": "NiSi2", "space_group": "Fm-3m", "lattice_lengths_A": [5.375, 5.375, 5.375], "face": "(111)", "cells_in_the_ending": 1, "outer_planes_before_relaxing": "Si, Ni at 0.8 Å, Si at 1.6 Å", "on_the_relaxed_bare_face": "each element's outermost atom lies at a depth of 0.0 Å for Si and 0.7 Å for Ni", "note": "The lattice lengths are the unstrained crystal's, and the bare levels the strained film's.", "bare_work_function_eV": 4.61}, "fit": "5 cells of NiSi₂(111) on 6 of MoSi₂(001), with [1-21] along [100], in 61.4 Å² and 114 atoms; the film is strained by +1.0% and −2.8% in the plane and +0.9% along its normal", "values": {"work_of_separation_J_per_m2": 2.62, "shortest_distance_across_A": 2.26, "contact_potential_eV": 0.01}, "standard_errors": {}, "definitions": {"work_of_separation_J_per_m2": "The energy to part the interface into two relaxed slabs, with the film still strained.", "shortest_distance_across_A": "The shortest distance between an atom of the substrate and one of the film.", "contact_potential_eV": "The film's work function less the substrate's, on the bare faces that join."}, "search": ["the learned potential PET-MAD, with D3's dispersion, relaxed 32 placings, and has a work of separation of 2.59 J/m² for this one", "MoSi₂ ends, before relaxing and in one cell of its face, in Si, Mo at 1.3 Å, Si at 2.6 Å", "NiSi₂ ends, before relaxing and in one cell of its face, in Si, Ni at 0.8 Å, Si at 1.6 Å"], "other_endings": [], "bonding": "shortest distance across 2.26 Å (Si–Si, the film's atom first); contacts within 1.17 times their covalent radii and 0.7 Å of both atoms' shortest: Si–Si 11.4 per nm² at 2.26–2.55 Å, Ni–Si 8.1 per nm² at 2.39–2.71 Å, Si–Mo 6.5 per nm² at 2.74–2.78 Å", "structure": {"cell_A": [[-6.396, 0.0, 0.0], [-3.198, -9.594, 0.0], [0.0, 0.0, 35.84]], "symbols": "Si Mo Si Si Mo Si Si Mo Si Si Mo Si Si Mo Si Si Mo Si Si Mo Si Si Mo Si Si Mo Si Si Mo Si Si Mo Si Si Mo Si Si Mo Si Si Mo Si Si Mo Si Si Mo Si Si Mo Si Si Mo Si Si Ni Si Si Ni Si Si Ni Si Si Ni Si Si Ni Si Si Ni Si Si Ni Si Si Ni Si Si Ni Si Si Ni Si Si Ni Si Si Ni Si Si Ni Si Si Ni Si Si Ni Si Si Ni Si Si Ni Si Si Ni Si Si Ni Si Si Ni Si", "substrate_atoms": 54, "positions_from_the_learned_potential_A": [[-4.79, -4.8, 6.54], [-6.4, -6.4, 7.78], [-4.8, -4.8, 9.03], [-3.2, -3.2, 10.34], [-4.8, -4.8, 11.61], [-6.4, -6.4, 12.89], [-4.79, -4.81, 14.16], [-6.41, -6.41, 15.43], [-4.82, -4.73, 16.62], [-4.79, -1.6, 6.54], [-6.4, -3.2, 7.78], [-4.8, -1.6, 9.03], [-6.4, -9.59, 10.34], [-4.8, -1.6, 11.61], [-6.4, -3.2, 12.88], [-4.79, -1.59, 14.16], [-6.42, -3.2, 15.36], [-4.83, -1.65, 16.62], [-7.99, -4.8, 6.54], [-3.2, -6.4, 7.78], [-7.99, -4.8, 9.03], [-6.4, -3.2, 10.34], [-1.6, -4.8, 11.61], [-3.19, -6.4, 12.89], [-1.61, -4.8, 14.19], [-3.17, -6.39, 15.51], [-7.93, -4.82, 16.79], [-1.6, -1.6, 6.54], [-3.2, -3.2, 7.78], [-1.6, -1.6, 9.03], [-3.2, -9.59, 10.34], [-1.6, -1.6, 11.61], [-3.19, -3.2, 12.89], [-1.61, -1.6, 14.18], [-3.17, -3.19, 15.54], [-1.53, -1.57, 16.79], [-4.79, -8.0, 6.54], [-3.2, -0.0, 7.78], [-4.8, -8.0, 9.03], [-3.2, -6.4, 10.34], [-4.8, -7.99, 11.61], [-6.39, -9.59, 12.89], [-4.79, -7.99, 14.19], [-3.17, -0.0, 15.51], [-4.77, -7.87, 16.75], [-7.99, -8.0, 6.54], [-6.4, -0.0, 7.78], [-7.99, -8.0, 9.03], [-6.4, -6.4, 10.34], [-7.99, -7.99, 11.61], [-3.2, -9.59, 12.89], [-7.99, -7.99, 14.19], [-3.22, -9.58, 15.41], [-7.98, -8.14, 16.75], [-7.1, -3.22, 29.3], [-4.94, -3.23, 28.53], [-5.98, -5.15, 27.79], [-4.95, -3.22, 26.24], [-6.0, -5.14, 25.42], [-7.04, -3.22, 24.65], [-6.0, -5.14, 23.11], [-7.07, -3.22, 22.35], [-4.9, -3.23, 21.63], [-7.05, -3.22, 20.01], [-4.88, -3.23, 19.43], [-5.92, -5.21, 18.56], [-3.9, -5.14, 29.3], [-1.74, -5.15, 28.53], [-2.78, -7.06, 27.79], [-1.75, -5.14, 26.24], [-2.8, -7.06, 25.42], [-3.84, -5.14, 24.65], [-2.8, -7.08, 23.11], [-3.84, -5.18, 22.33], [-8.09, -5.13, 21.51], [-3.86, -5.19, 20.01], [-1.71, -5.06, 19.17], [-2.86, -6.83, 18.27], [-3.9, -8.98, 29.3], [-8.14, -8.98, 28.53], [-5.98, -1.31, 27.79], [-8.15, -8.98, 26.24], [-6.0, -1.31, 25.42], [-3.84, -8.98, 24.65], [-6.0, -1.31, 23.11], [-3.85, -9.0, 22.34], [-8.09, -8.94, 21.52], [-3.86, -9.03, 19.99], [-8.12, -8.81, 19.2], [-5.91, -1.24, 18.58], [-7.1, -7.06, 29.3], [-4.94, -7.06, 28.53], [-5.98, -8.98, 27.79], [-4.95, -7.06, 26.24], [-6.0, -8.98, 25.42], [-7.04, -7.06, 24.65], [-6.0, -8.96, 23.11], [-7.04, -7.04, 22.34], [-4.9, -7.1, 21.51], [-7.06, -7.0, 20.0], [-4.92, -7.22, 19.2], [-6.06, -9.18, 18.28], [-3.9, -1.31, 29.3], [-1.74, -1.31, 28.53], [-2.78, -3.23, 27.79], [-1.75, -1.3, 26.24], [-2.8, -3.22, 25.42], [-3.84, -1.31, 24.65], [-2.82, -3.22, 23.12], [-3.84, -1.27, 22.33], [-1.69, -1.32, 21.51], [-3.86, -1.26, 20.01], [-1.71, -1.37, 19.16], [-2.89, -3.21, 18.28]], "relaxed_positions_A": [[-4.79, -4.8, 6.54], [-6.4, -6.4, 7.78], [-4.8, -4.8, 9.03], [-3.2, -3.2, 10.34], [-4.8, -4.8, 11.61], [-6.4, -6.39, 12.92], [-4.8, -4.81, 14.24], [-6.4, -6.39, 15.58], [-4.8, -4.56, 16.76], [-4.79, -1.6, 6.54], [-6.4, -3.2, 7.78], [-4.8, -1.6, 9.03], [-6.4, -9.59, 10.34], [-4.8, -1.6, 11.61], [-6.4, -3.2, 12.9], [-4.8, -1.58, 14.19], [-6.43, -3.19, 15.42], [-4.82, -1.59, 16.64], [-7.99, -4.8, 6.54], [-3.2, -6.4, 7.78], [-7.99, -4.8, 9.03], [-6.4, -3.2, 10.34], [-1.6, -4.8, 11.61], [-3.2, -6.39, 12.92], [-1.61, -4.79, 14.23], [-3.19, -6.36, 15.6], [-7.98, -4.79, 16.82], [-1.6, -1.6, 6.54], [-3.2, -3.2, 7.78], [-1.6, -1.6, 9.03], [-3.2, -9.59, 10.34], [-1.6, -1.6, 11.61], [-3.2, -3.2, 12.9], [-1.61, -1.58, 14.2], [-3.16, -3.16, 15.55], [-1.55, -1.59, 16.83], [-4.79, -8.0, 6.54], [-3.2, -0.0, 7.78], [-4.8, -8.0, 9.03], [-3.2, -6.4, 10.34], [-4.8, -7.99, 11.61], [-6.4, -9.58, 12.91], [-4.81, -7.98, 14.24], [-3.17, -0.0, 15.56], [-4.78, -7.93, 16.82], [-7.99, -8.0, 6.54], [-6.4, -0.0, 7.78], [-7.99, -8.0, 9.03], [-6.4, -6.4, 10.34], [-7.99, -7.99, 11.61], [-3.2, -9.58, 12.9], [-8.0, -7.96, 14.25], [-3.23, -9.57, 15.44], [-8.0, -8.18, 16.8], [-7.24, -3.39, 29.35], [-5.09, -3.39, 28.57], [-6.12, -5.31, 27.83], [-5.09, -3.39, 26.28], [-6.14, -5.31, 25.47], [-7.18, -3.39, 24.7], [-6.1, -5.3, 23.16], [-7.15, -3.38, 22.4], [-5.01, -3.44, 21.55], [-7.14, -3.4, 20.06], [-5.0, -3.56, 19.28], [-6.13, -5.7, 18.27], [-4.04, -5.31, 29.35], [-1.89, -5.31, 28.57], [-2.93, -7.23, 27.83], [-1.9, -5.3, 26.28], [-2.94, -7.22, 25.47], [-3.98, -5.31, 24.7], [-2.91, -7.25, 23.16], [-3.95, -5.35, 22.36], [-8.19, -5.27, 21.52], [-3.95, -5.4, 20.02], [-1.77, -5.21, 19.21], [-2.94, -6.93, 18.27], [-4.04, -9.14, 29.35], [-8.28, -9.15, 28.57], [-6.12, -1.47, 27.83], [-8.29, -9.14, 26.28], [-6.14, -1.47, 25.47], [-3.98, -9.14, 24.7], [-6.1, -1.48, 23.16], [-3.95, -9.17, 22.39], [-8.2, -9.11, 21.54], [-3.94, -9.21, 20.05], [-8.2, -9.01, 19.25], [-5.97, -1.47, 18.59], [-7.24, -7.22, 29.35], [-5.09, -7.23, 28.57], [-6.12, -9.15, 27.83], [-5.09, -7.22, 26.28], [-6.14, -9.14, 25.47], [-7.18, -7.23, 24.7], [-6.12, -9.14, 23.15], [-7.14, -7.19, 22.37], [-4.99, -7.28, 21.52], [-7.14, -7.19, 20.04], [-4.98, -7.41, 19.21], [-6.13, -9.34, 18.29], [-4.04, -1.47, 29.35], [-1.89, -1.47, 28.57], [-2.93, -3.39, 27.83], [-1.9, -1.47, 26.28], [-2.94, -3.39, 25.47], [-3.98, -1.47, 24.7], [-2.92, -3.4, 23.14], [-3.96, -1.47, 22.32], [-1.79, -1.49, 21.53], [-3.96, -1.49, 19.99], [-1.77, -1.52, 19.21], [-2.93, -3.31, 18.3]], "largest_force_eV_per_A": 0.039}, "run_times": ["structure search with the learned potential PET-MAD and D3 (114 atoms): 115 s on 16 vCPUs (Intel Xeon).", "r²SCAN+rVV10 relaxation of a slab in our DFT code, 3 runs (54 to 114 atoms): 66 to 347 s each on 16 vCPUs (AMD EPYC, Intel Xeon).", "r²SCAN+rVV10 single point of a slab in our DFT code, 3 runs (54 to 114 atoms): 43 to 179 s each on 16 vCPUs (AMD EPYC)."]}